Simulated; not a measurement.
{"formula": "Sr3AlHO4", "space_group": "I4/mcm", "property": "relaxed structure and formation energy", "method": {"name": "r²SCAN", "program": "dft", "known_error": "On oxides and halides in our tests, it missed measured formation enthalpies by 0.07 eV per atom and volumes by 1% on average. Its competing phases and elements may have used any of our builds. Put on one zero, their energies agreed within 0.13 meV per atom in nine of ten, but about one magnetic run in fifty ended in another state."}, "notes": ["A learned potential took the relaxation's first steps, and DFT finished it. No distortion of lower symmetry was looked for, except any that an order of spins or orbitals brings, so the crystal may be unstable against one.", "The hull is built from a list of measured and predicted phases of these elements, in the same method. Most of those were relaxed by a learned potential and then loosely by DFT, which in a few left the potential's cell as it was.", "A label such as Sr1 counts that element's sites, in the structure's order.", "The formation energy is relative to fcc Sr (ferromagnetic in r²SCAN, unlike the real metal; the moments lower that metal by about 8 meV per Sr atom), fcc Al, O₂ molecules and H₂ molecules.", "Our list of phases has no other structure of this formula, so none was compared.", "The gap in r²SCAN is typically 20 to 30% too narrow, by our tests."], "values": {"formation_energy_eV_per_atom": -2.76, "energy_above_hull_meV_per_atom": 0, "cohesive_energy_eV_per_atom": 5.28, "band_gap_eV": 5.2, "gap_is_direct": true, "least_direct_gap_eV": 5.2, "density_g_per_cm3": 4.65, "volume_Å3_per_atom": 14.09, "magnetic_order": "none", "dimensions_of_bonding": 3, "is_polar": false, "nearest_neighbours_Å": {"Al–O": 1.77, "Sr–O": 2.45, "Sr–H": 2.51}, "neighbours": {"Sr1": "2 H at 2.79 Å and 8 O at 2.83 Å", "Sr2": "6 O (2 at 2.45 and 4 at 2.68 Å) and 2 H at 2.51 Å", "Al": "4 O at 1.77 Å [AlO₄ tetrahedron, angles 100 to 114°]", "O": "1 Al at 1.77 Å and 5 Sr (1 at 2.45, 2 at 2.68 and 2 at 2.83 Å)", "H": "6 Sr (4 at 2.51 and 2 at 2.79 Å)"}, "shortest_distances_of_other_pairs_Å": {"Sr–Sr": 3.2, "Sr–Al": 3.22}, "lowest_mixture_of_other_formulas": [{"formula": "Sr6Al7HO16", "space_group": "I-42d", "share_of_atoms": 0.476, "formation_energy_eV_per_atom": -3.168, "structure_is_by_analogy": true}, {"formula": "SrO", "space_group": "Fm-3m", "share_of_atoms": 0.381, "formation_energy_eV_per_atom": -2.976, "structure_is_from": "the Materials Project"}, {"formula": "SrH2", "space_group": "Pnma", "share_of_atoms": 0.143, "formation_energy_eV_per_atom": -0.661, "structure_is_from": "the Materials Project"}], "energy_above_that_mixture_meV_per_atom": -24}, "structure": {"cell": {"a": 6.735, "c": 11.178}, "sites": [["Sr", "4a", 0, 0, 0.25], ["Sr", "8h", 0.1681, 0.6681, 0], ["Al", "4b", 0, 0.5, 0.25], ["O", "16l", 0.1428, 0.6428, 0.3518], ["H", "4c", 0, 0, 0]], "relaxed_in": "r²SCAN", "before_relaxation": {"source": "a calculated one from the Open Quantum Materials Database", "space_group": "I4/mcm", "cell": {"a": 6.721, "c": 11.182}, "sites": [["Sr", "4a", 0, 0, 0.25], ["Sr", "8h", 0.1684, 0.6684, 0], ["Al", "4b", 0, 0.5, 0.25], ["O", "16l", 0.1439, 0.6439, 0.352], ["H", "4c", 0, 0, 0]]}}, "notes_on_the_results": {"notes": ["Through its 8 O and 2 H, Sr1 shares faces with 8 Sr, edges with 4 Sr and 4 Al, and corners with 10 Sr. Through its 6 O and 2 H, Sr2 shares faces with 9 Sr, edges with 2 Al, and corners with 6 Sr and 2 Al. Through its 4 O, Al shares edges with 8 Sr, and corners with 4 Sr.", "The relaxed crystal is itself among the listed phases, one from OQMD.", "No moments survive from a start with parallel spins.", "The band gap is direct, at the zone-boundary point k = (0.5, 0.5, 0). Here k is in the reciprocal axes of the conventional cell."]}, "run_times": {"relaxation_and_ground_state": ["r²SCAN single point, 2 runs (18 atoms): 12 s (32 k-points, spin-polarised) and 12 s (144 k-points) on 4 vCPUs (AMD EPYC).", "r²SCAN relaxation (18 atoms, 32 k-points, 5 steps): 11 s on 4 vCPUs (AMD EPYC).", "r²SCAN single point with band energies, 3 runs (18 atoms, 32 k-points): from 9 s (bands at 12 k-points) to 13 s (bands at 42 k-points) on 4 vCPUs (AMD EPYC), summing to 33 s.", "Together these used 4.5 vCPU-minutes."]}}